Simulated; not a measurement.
{"material": "amorphous SiO₂/largely crystalline HfO₂ with an oxide layer of Ra, at 3.6×10¹⁴ cations/cm²", "family": "thinner and thicker dipole layers between amorphous silica and largely crystalline hafnia", "design": {"dopant": "Ra", "codopant": null, "share": 50, "cations": 4}, "added_cations_1e14_per_cm2": {"Ra": 3.63}, "method": "Learned potentials made this structure. NEP89 quenched the two films, and PET-MAD relaxed them, and then, with every mass set to 25 u, melted the middle of the stack at 5000 K, held it at 3200 K for 4.5 ps, cooled it to 1400 K in 9 ps and then to 100 K, and relaxed it. r²SCAN at 500 eV (PAW, Γ point, dipole correction) then relaxed it for up to 12 steps, towards 0.12 eV/Å. Atoms tagged 0 stayed where the potentials put them, and those tagged 2 moved as one body. The undoped stacks' and crystalline oxides' values were calculated beforehand in the DFT code, with the same PAW files. A threshold shift is the vacuum step of a blank, which is the same stack with a layer of HfO₂, less this stack's. The blank's layer has as many cations as this one. What HSE06 adds to the blank is taken from a blank with eight. No cell was tested for whether bonds still join the silica to the hafnia.", "check_against_measurements": "At this dose the method failed its check. With La, Al and Y, mean shifts from the blank were 0.165 V off, where predicting no shift gives 0.166, though the three came out in the measured order. From the stack with no layer, which wasn't the check's zero, they were 0.05 V off. The measured values were interpolated or scaled from other doses, and the other elements and quantities are unchecked at this one. No measured shift was compared for Ra.", "limits": "There is no silicon channel, gate metal or fixed charge, and the layer was put at the interface by hand. The potentials have no explicit long-range electrostatics. PET-MAD's energies favour large dipoles more than r²SCAN's do, so it probably exaggerates differences between layers. The slab's free faces can set its gap. The melt's height is fixed by an assumed volume for each oxide, which the added thickness mostly repeats.", "note": "This is one small glass. Its step scatters from glass to glass by 0.6 to 1.2 V, depending on the layer, so only the mean of many is a prediction. A state's shares are as the DFT code divides it among the atoms, and another division would give other shares.", "zero_of_the_shifts": "The blank only adds HfO₂ to HfO₂, which should shift nothing, yet its vacuum step lies 0.21 ± 0.05 V from that of the stack with no layer, for an unknown cause. So the zero of these shifts is unsure by about that much, and those from the blank were mostly more negative than the measured ones.", "threshold_shift_of_all_cells_V": {"mean": -0.875, "standard_error": 0.082, "cells": 128, "mean_from_the_stack_with_no_layer": -0.662}, "r2SCAN": {"vacuum_step_hafnia_less_silica_eV": -1.002, "slab_gap_eV": 4.262, "highest_filled_state_shares": {"Si": 0.0, "O": 0.9, "Hf": 0.04, "Ra": 0.05}, "lowest_empty_state_shares": {"Si": 0.01, "O": 0.47, "Hf": 0.48, "Ra": 0.03}, "threshold_shift_V": -0.16, "largest_force_left_eV_per_angstrom": 0.098, "dopants": {"Ra": {"effective_coordination_number": 5.63, "oxygen_bond_angstrom": 2.773, "share_of_its_oxygens_on_Si": 0.65, "share_of_its_oxygens_on_Hf": 0.65}}, "Si_O_Si_bridges": 43, "oxygens_on_one_Si": 10, "O_O_bonds": 0}, "structure_from_the_learned_potentials": {"cell_angstrom": [10.5, 10.5, 29.0], "elements": "Si Si O O Si O O Si O Si Si Si O O O O Si Si O O O O Si O O O O O Si O Si O O O O O Si O Si O Si O O O O O O O O O Si O Si Si Si Si O Si O O O O O Si Si O O O O O O Si O Hf O Hf O O O O O O O O O Hf O Hf Hf O O O O O O Hf Hf O Hf Hf O O O O O O Hf Hf O Hf Hf Hf O O Hf O Hf O O Hf O Hf O O Hf Hf O Hf O O O O O O Hf O O O O Hf O Hf O O Ra Ra O Ra Ra O O O", "tags": "01100001000110100010110101011010010101101011100000010111000111101101010122212111112121121221121211112112222111212221222222221211222111221122111111111111", "positions_angstrom": [[4.136, 7.156, 6.671], [0.61, 8.34, 14.746], [10.147, 8.77, 11.597], [8.192, 3.64, 8.99], [0.783, 10.255, 6.323], [3.46, 0.611, 9.356], [5.888, 6.121, 8.89], [4.477, 6.256, 11.836], [10.328, 5.417, 8.268], [1.398, 2.364, 6.817], [1.23, 7.497, 6.242], [7.931, 0.573, 10.376], [9.467, 8.45, 14.79], [1.045, 3.868, 6.393], [2.339, 3.164, 9.959], [9.166, 0.664, 9.188], [3.33, 0.616, 7.748], [4.938, 7.411, 9.287], [5.922, 5.542, 11.575], [4.761, 0.127, 7.209], [1.285, 9.723, 15.292], [6.003, 1.145, 12.868], [5.347, 4.935, 7.868], [3.871, 0.505, 11.736], [4.253, 4.158, 8.777], [1.245, 7.826, 13.273], [7.31, 9.97, 7.424], [1.081, 6.875, 10.496], [8.824, 8.177, 10.886], [4.71, 5.647, 6.552], [8.787, 3.331, 10.466], [0.608, 2.029, 8.198], [0.932, 1.259, 5.688], [1.252, 0.966, 10.648], [3.703, 7.352, 8.23], [3.477, 5.085, 11.262], [5.804, 9.42, 7.493], [4.784, 2.842, 11.061], [7.413, 5.616, 12.157], [8.168, 1.87, 7.043], [0.999, 2.328, 9.775], [9.794, 10.191, 6.92], [2.582, 7.005, 18.803], [6.319, 0.884, 10.215], [2.241, 9.151, 11.155], [0.265, 6.257, 5.799], [1.03, 7.616, 7.872], [5.348, 8.243, 6.425], [2.071, 10.156, 7.342], [5.714, 8.797, 8.996], [7.937, 3.423, 7.416], [10.383, 3.267, 10.424], [8.584, 0.428, 7.667], [2.658, 0.152, 10.7], [3.757, 3.821, 10.275], [1.104, 8.096, 11.636], [6.418, 3.913, 7.239], [10.377, 4.962, 6.706], [2.784, 7.264, 5.815], [4.435, 7.5, 10.793], [8.078, 7.083, 11.831], [8.372, 4.512, 11.455], [3.899, 2.138, 14.991], [0.256, 6.779, 9.037], [5.307, 1.354, 11.453], [7.918, 9.522, 10.831], [2.973, 2.084, 7.118], [9.315, 7.501, 9.479], [0.846, 8.879, 5.472], [7.298, 5.216, 13.693], [8.918, 4.305, 6.461], [3.396, 2.272, 16.495], [3.738, 0.312, 23.464], [10.358, 7.31, 22.0], [6.224, 2.06, 21.7], [8.86, 5.549, 19.396], [6.222, 5.559, 21.707], [1.74, 9.367, 18.362], [5.129, 3.972, 19.81], [6.744, 3.707, 16.139], [5.013, 5.609, 17.718], [4.894, 7.341, 19.825], [0.973, 9.058, 21.708], [7.783, 3.834, 19.528], [0.971, 5.561, 21.713], [0.895, 7.468, 17.938], [10.479, 2.072, 17.927], [2.445, 2.061, 23.092], [5.778, 0.39, 17.923], [8.987, 3.809, 23.469], [8.948, 2.065, 21.504], [6.515, 0.057, 15.932], [7.557, 5.59, 17.83], [3.701, 2.067, 21.508], [9.726, 0.265, 19.8], [10.358, 3.81, 21.997], [0.643, 0.178, 17.04], [9.394, 0.501, 16.035], [1.049, 3.799, 18.158], [8.973, 2.14, 19.4], [6.223, 9.059, 21.705], [4.743, 2.189, 17.496], [2.338, 4.16, 19.476], [3.699, 9.058, 21.511], [3.736, 3.81, 23.466], [8.945, 5.559, 21.512], [2.444, 5.559, 23.097], [3.589, 8.93, 19.302], [4.775, 8.925, 17.667], [8.86, 8.94, 19.462], [2.444, 9.058, 23.095], [8.174, 9.399, 16.195], [8.987, 0.312, 23.459], [8.985, 7.31, 23.47], [7.693, 9.058, 23.093], [1.019, 7.226, 15.904], [10.361, 0.31, 21.992], [6.546, 3.809, 23.518], [3.696, 5.559, 21.51], [7.695, 2.061, 23.089], [3.736, 7.309, 23.465], [5.111, 0.31, 21.994], [6.548, 0.312, 23.518], [1.296, 3.808, 23.524], [3.82, 5.424, 19.44], [7.693, 5.558, 23.095], [2.398, 1.082, 16.943], [6.324, 3.768, 18.08], [1.298, 0.311, 23.518], [1.295, 7.312, 23.528], [6.545, 7.31, 23.521], [10.194, 3.815, 19.844], [9.81, 8.875, 17.571], [10.458, 5.511, 17.88], [5.107, 3.81, 21.993], [8.947, 9.056, 21.51], [7.03, 7.683, 16.23], [2.528, 3.664, 16.743], [0.973, 2.062, 21.705], [5.108, 7.308, 21.994], [10.224, 7.361, 19.75], [6.242, 7.28, 18.057], [7.645, 7.292, 19.583], [7.238, 1.729, 18.377], [7.733, 2.075, 14.445], [4.189, 9.949, 14.314], [8.371, 1.914, 11.233], [4.608, 4.877, 14.955], [8.799, 5.856, 15.497], [4.209, 6.779, 13.297], [4.823, 0.048, 19.691], [7.354, 9.489, 18.216]]}, "structure_after_r2SCAN": {"cell_angstrom": [10.5, 10.5, 29.0], "elements": "Si Si O O Si O O Si O Si Si Si O O O O Si Si O O O O Si O O O O O Si O Si O O O O O Si O Si O Si O O O O O O O O O Si O Si Si Si Si O Si O O O O O Si Si O O O O O O Si O Hf O Hf O O O O O O O O O Hf O Hf Hf O O O O O O Hf Hf O Hf Hf O O O O O O Hf Hf O Hf Hf Hf O O Hf O Hf O O Hf O Hf O O Hf Hf O Hf O O O O O O Hf O O O O Hf O Hf O O Ra Ra O Ra Ra O O O", "tags": "01100001000110100010110101011010010101101011100000010111000111101101010122212111112121121221121211112112222111212221222222221211222111221122111111111111", "positions_angstrom": [[4.136, 7.156, 6.671], [1.542, 7.73, 14.563], [10.389, 8.5, 11.787], [8.192, 3.64, 8.99], [0.783, 10.255, 6.323], [3.46, 0.611, 9.356], [5.888, 6.121, 8.89], [4.718, 6.121, 11.887], [10.328, 5.417, 8.268], [1.398, 2.364, 6.817], [1.23, 7.497, 6.242], [7.98, 0.625, 10.393], [10.422, 7.804, 14.669], [1.045, 3.868, 6.393], [2.392, 3.125, 10.001], [9.166, 0.664, 9.188], [3.33, 0.616, 7.748], [4.938, 7.411, 9.287], [6.158, 5.4, 11.612], [4.761, 0.127, 7.209], [2.279, 9.096, 15.044], [6.275, 0.74, 12.519], [5.347, 4.935, 7.868], [3.934, 0.348, 11.694], [4.253, 4.158, 8.777], [1.898, 7.392, 12.972], [7.31, 9.97, 7.424], [1.188, 6.69, 10.383], [9.0, 8.236, 11.004], [4.71, 5.647, 6.552], [8.854, 3.403, 10.438], [0.608, 2.029, 8.198], [0.932, 1.259, 5.688], [1.293, 0.919, 10.668], [3.703, 7.352, 8.23], [3.686, 4.954, 11.351], [5.804, 9.42, 7.493], [4.868, 2.663, 10.96], [7.653, 5.672, 12.159], [8.168, 1.87, 7.043], [1.057, 2.283, 9.782], [9.794, 10.191, 6.92], [3.773, 6.348, 18.521], [6.398, 0.785, 9.991], [2.287, 9.031, 10.878], [0.265, 6.257, 5.799], [1.03, 7.616, 7.872], [5.348, 8.243, 6.425], [2.071, 10.156, 7.342], [5.714, 8.797, 8.996], [7.937, 3.423, 7.416], [10.437, 3.203, 10.428], [8.584, 0.428, 7.667], [2.69, 0.071, 10.678], [3.846, 3.733, 10.289], [1.352, 7.869, 11.522], [6.418, 3.913, 7.239], [10.377, 4.962, 6.706], [2.784, 7.264, 5.815], [4.541, 7.37, 10.833], [8.054, 7.219, 11.817], [8.65, 4.714, 11.31], [5.259, 1.785, 14.839], [0.256, 6.779, 9.037], [5.377, 1.147, 11.288], [8.246, 9.674, 11.053], [2.973, 2.084, 7.118], [9.417, 7.608, 9.544], [0.846, 8.879, 5.472], [7.765, 5.276, 13.681], [8.918, 4.305, 6.461], [4.622, 1.695, 16.289], [4.958, -0.338, 23.278], [11.578, 6.659, 21.815], [7.444, 1.41, 21.515], [10.07, 4.909, 19.207], [7.441, 4.909, 21.522], [2.947, 8.731, 18.105], [6.327, 3.352, 19.644], [7.881, 3.168, 15.988], [6.189, 4.986, 17.571], [6.065, 6.692, 19.673], [2.192, 8.408, 21.522], [9.013, 3.177, 19.35], [2.19, 4.91, 21.528], [2.057, 6.833, 17.693], [11.752, 1.44, 17.776], [3.665, 1.41, 22.907], [6.945, -0.248, 17.768], [10.206, 3.158, 23.283], [10.167, 1.415, 21.319], [7.576, -0.617, 15.798], [8.73, 4.939, 17.718], [4.92, 1.417, 21.323], [10.956, -0.375, 19.634], [11.577, 3.159, 21.812], [1.811, -0.422, 16.823], [10.516, -0.102, 15.961], [2.231, 3.204, 18.001], [10.183, 1.487, 19.201], [7.442, 8.408, 21.519], [5.882, 1.526, 17.375], [3.523, 3.527, 19.323], [4.918, 8.407, 21.326], [4.956, 3.159, 23.281], [10.164, 4.908, 21.326], [3.664, 4.908, 22.911], [4.767, 8.275, 19.105], [5.96, 8.273, 17.523], [10.084, 8.306, 19.275], [3.663, 8.408, 22.91], [9.291, 8.81, 16.068], [10.206, -0.338, 23.273], [10.205, 6.659, 23.285], [8.912, 8.408, 22.907], [2.055, 6.592, 15.64], [11.58, -0.34, 21.806], [7.765, 3.158, 23.332], [4.915, 4.908, 21.325], [8.914, 1.41, 22.903], [4.955, 6.658, 23.28], [6.33, -0.34, 21.808], [7.767, -0.339, 23.333], [2.515, 3.158, 23.339], [5.002, 4.79, 19.26], [8.912, 4.908, 22.91], [3.621, 0.423, 16.468], [7.519, 3.133, 17.917], [2.517, -0.34, 23.333], [2.515, 6.661, 23.342], [7.764, 6.66, 23.335], [11.403, 3.168, 19.67], [11.006, 8.25, 17.401], [11.618, 4.885, 17.666], [6.327, 3.159, 21.807], [10.166, 8.405, 21.324], [8.24, 7.044, 16.182], [3.699, 3.034, 16.606], [2.192, 1.411, 21.519], [6.327, 6.657, 21.809], [11.459, 6.719, 19.558], [7.452, 6.632, 17.936], [8.878, 6.657, 19.443], [8.418, 1.092, 18.219], [8.109, 1.445, 14.178], [4.907, 9.422, 14.101], [8.326, 2.029, 11.195], [5.496, 4.615, 14.926], [9.764, 5.085, 15.248], [4.634, 6.646, 13.371], [5.985, -0.606, 19.536], [8.537, 8.891, 18.118]]}, "run_times": ["melt and quench of 2 cells with the learned potential PET-MAD, 64 runs (152 atoms): 1,861 to 4,522 s each on 4 vCPUs (AMD EPYC, Intel Xeon).", "r²SCAN relaxation, 128 runs (152 atoms): 225 to 1,373 s each on 16 vCPUs (AMD EPYC, Intel Xeon).", "HSE06 single point, 4 runs (152 atoms): 377 to 443 s each on 16 vCPUs (AMD EPYC)."]}